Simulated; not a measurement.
{"formula": "AlP", "space_group": "P6_3mc", "property": "surface energy and band edges", "of": {"face": "(1 0 -1 0)", "termination": "AlP, with AlP at 1.12 Å beneath it as cut"}, "method": {"name": "r²SCAN on a slab, with HSE06 for the band edges that are marked so", "program": "dft", "known_error": "In our tests on ten faces, ionisation energies were on average 0.4 eV off in HSE06 and 0.8 in r²SCAN, and up to 1.1 and 1.7 too low (MgO), and seven faces' affinities 0.3 and 0.4 eV off on average, and up to 0.9 and 1.2; the surface energy is untested."}, "notes": ["The band edges are the crystal's own, and leave out the face's states in the gap.", "The cut breaks 8.1 Al–P (2.37 Å) bonds per nm², for the two new faces together.", "The slab is bare and stoichiometric. A learned potential (PET-OMat) chose its cut and starting positions, from which r²SCAN relaxed it, with its middle held. A reconstruction may have been missed.", "The remaining notes are on the crystal's structure and ground state.", "The gap in r²SCAN is typically 20 to 30% too narrow, by our tests."], "values": {"surface_energy_J_per_m2": 0.92, "ionisation_energy_eV": 5.88, "electron_affinity_eV": 3.58, "ionisation_energy_hse06_eV": 6.12, "electron_affinity_hse06_eV": 3.46, "gap_at_face_eV": 2.15, "empty_surface_states_below_conduction_bottom_eV": 0.15, "tensile_surface_stress_averaged_over_directions_N_per_m": 0.5, "outer_atoms_move_out_from_slab_middle_A": {"Al": -0.5, "P": 0.17}}, "structure": {"cell": {"a": 3.868, "c": 6.35}, "sites": [["Al", "2b", "1/3", "2/3", 0], ["P", "2b", "1/3", "2/3", 0.3748]], "relaxed_in": "r²SCAN", "starting_structure": "a calculated one from the Alexandria database", "slab": {"atoms": 28, "thickness_A": 23.4, "surface_cell": {"a": 3.87, "b": 6.35, "gamma": 90.0}}}, "ground_state": {"method": "r²SCAN", "program": "dft", "energy_above_hull_meV_per_atom": 5, "magnetic_order": "none"}, "notes_on_the_results": {"notes": ["The remaining notes are on the crystal's structure and ground state.", "The crystal lies 5 meV per atom above another structure of this formula, a measured one (COD 9008831) in space group F-43m."]}, "run_times": {"this_property": ["The learned potential PET-OMat, first guess at the structure, which DFT may not use (4 atoms): 10 s on 4 vCPUs (Intel Xeon).", "The learned potential PET-OMat, screening and relaxations of candidate slabs, 3 runs (at most 128 atoms): from 33 s (1 face) to 2.4 min (12 faces) on 16 vCPUs (AMD EPYC), summing to 4.2 min.", "r²SCAN relaxation in a fixed cell, 6 runs (cell with vacuum): from 6 s (28 atoms, 15 k-points, 4 steps) to 28 s (52 atoms, 6 k-points, 4 steps) on 16 vCPUs, summing to 77 s.", "r²SCAN single point, 10 runs: from 3 s (4 atoms, 156 k-points) to 41 s (40 atoms, 12 k-points, cell with vacuum) on 4 vCPUs, summing to 2.5 min.", "r²SCAN single point, 2 runs (8 k-points, cell with vacuum): 6 s (36 atoms) and 10 s (52 atoms) on 16 vCPUs (AMD EPYC).", "r²SCAN single point with band energies, 3 runs (cell with vacuum): from 15 s (40 atoms, 12 k-points, bands at 16 k-points) to 50 s (52 atoms, 8 k-points, bands at 14 k-points) on 16 vCPUs, summing to 93 s.", "r²SCAN single point with band energies, 2 runs (4 atoms, bands at 1 k-point): 2 s (108 k-points) and 4 s (144 k-points) on 4 vCPUs.", "HSE06 single point with band energies (4 atoms, 144 k-points, bands at 1 k-point): 5 s on 16 vCPUs (AMD EPYC).", "HSE06 single point, 3 runs (cell with vacuum): from 8 s (28 atoms, 4 k-points) to 24 s (20 atoms, 8 k-points) on 16 vCPUs, summing to 47 s.", "Together these used 2.4 vCPU-hours.", "These runs were for 3 cuts of its faces together."]}}